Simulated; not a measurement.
{"formula": "NaNiF3", "space_group": "Pnma", "property": "magnetic ordering temperature, exchange couplings and magnons", "method": {"name": "r²SCAN+U (U = 2.4 eV on Ni) fit to collinear orders' energies, with a classical Monte Carlo", "program": "The DFT code and UppASD 6.0.2", "known_error": "On oxides and fluorides with a U it was mostly too low, and came within a quarter of the measured ordering temperature for 7 of 9 in our first test but only 1 of 11 in a second, where it gave 0.1 to 2 times the measured one, and it was far too high for a ferromagnetic iodide."}, "notes": ["The couplings are from the energies of collinear orders, with the relaxed crystal held. 15 runs were made, in cells of up to 40 atoms. The k-meshes have 24 to 36 points.", "The magnons are from linear spin-wave theory without anisotropy.", "The Curie–Weiss temperature is much rougher than an ordering temperature, and can have the wrong sign where couplings compete.", "A coupling's neighbours are the number of such pairs that an atom of its first site has, on average.", "With the same couplings, quantum spins S would have mean-field and Curie–Weiss temperatures (S + 1)/S times as large as these classical ones.", "With a U the couplings and magnons may still be too strong. Classical spins order too low, which can hide that in the temperature.", "The remaining notes are on the crystal's structure and ground state.", "In our tests on five chlorides and bromides, the gap in r²SCAN with a U was up to 1.5 eV too narrow. We have tested no fluoride, whose gap may be several eV too narrow.", "r²SCAN+U can choose the wrong magnetic order, or give one to a crystal that really has none."], "structure": {"cell": {"a": 5.539, "b": 7.652, "c": 5.325}, "sites": [["Na", "4c", 0.0622, 0.25, 0.4819], ["Ni", "4a", 0, 0, 0], ["F", "4c", 0.4633, 0.25, 0.6073], ["F", "8d", 0.1997, 0.5557, 0.6954]], "relaxed_in": "r²SCAN+U (U = 2.4 eV on Ni)", "starting_structure": "a measured one from the Crystallography Open Database"}, "values": {"neel_temperature_K": 109, "mean_field_temperature_K": 152, "curie_weiss_temperature_K": -155, "model_keeps_the_order": true, "magnon_bandwidth_meV": 40, "fastest_magnon_speed_km_per_s": 14, "mean_spins_with_what_they_induce_μB": {"Ni": 2.0}, "chief_couplings": [{"pair": "Ni–Ni", "distance_Å": 3.83, "neighbours": 2, "spins": "opposed", "J_meV": -6.41}, {"pair": "Ni–Ni", "distance_Å": 3.84, "neighbours": 4, "spins": "opposed", "J_meV": -6.73}, {"pair": "Ni–Ni", "distance_Å": 5.42, "neighbours": 8, "spins": "parallel", "J_meV": -0.03}, {"pair": "Ni–Ni", "distance_Å": 5.54, "neighbours": 2, "spins": "parallel", "J_meV": -0.07}]}, "measured": ["The measured magnetic order is antiferromagnetic, in a G-type pattern, by neutron diffraction, at low temperature (quoted by Morley et al., APL Materials, 2020).", "The measured Néel temperature is 156 K (quoted by Jakymiw et al., Physics and Chemistry of Minerals, 2017).", "A real order can be non-collinear, or repeat over a longer distance than any of the few arrangements that are calculated.", "Measured: Curie-Weiss temperature -280 K (orthorhombic).", "Measured: Néel temperature 149 K (orthorhombic distorted perovskite)."], "ground_state": {"method": "r²SCAN+U", "program": "dft", "energy_above_hull_meV_per_atom": 0, "magnetic_order": "antiferromagnetic"}, "notes_on_the_results": {"notes": ["They are fitted to E = −Σ J e·e over pairs of unit vectors, so a positive J favours parallel spins. There are 7 couplings, out to 6.6 Å, which take in those of longer bonds. Of the couplings, 2 are too small to tell from none, and taken as none. The fit misses the energies by 0.01 meV per spin, where those energies span 40 meV per spin.", "All of one atom's couplings add up to: Ni +39.4 meV. In such a sum each counts as positive where it favours this order. In the model, parallel spins lie 40 meV per spin above this order, with the structure held.", "In the model this order is stable against every small turn, so no spiral, canting or other order lies lower."]}, "run_times": {"this_property": ["r²SCAN+U single point, 4 runs (20 atoms, 36 k-points, spin-polarised): 16 to 18 s each on 4 vCPUs (AMD EPYC), summing to 68 s.", "r²SCAN+U single point, 11 runs (40 atoms, spin-polarised): from 11 s (3×3×3 k-mesh) to 25 s (24 k-points) on 16 vCPUs (AMD EPYC), summing to 3.1 min.", "UppASD, classical Heisenberg Monte Carlo temperature scan with the model's ground state and spin waves (4 spins and 32 couplings per cell, supercells of some thousands of spins): 29 s on 16 vCPUs (Intel Xeon).", "Together these used 63 vCPU-minutes."]}}